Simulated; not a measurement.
{"formula": "Rb4TlY3O8", "space_group": "R-3m", "property": "relaxed structure and formation energy", "method": {"name": "r²SCAN", "program": "dft", "known_error": "On oxides and halides in our tests, it missed measured formation enthalpies by 0.07 eV per atom and volumes by 1% on average. Its competing phases and elements may have used any of our builds. Put on one zero, their energies agreed within 0.13 meV per atom in nine of ten, but about one magnetic run in fifty ended in another state."}, "notes": ["A learned potential took the relaxation's first steps, and DFT finished it. No distortion of lower symmetry was looked for, except any that an order of spins or orbitals brings, so the crystal may be unstable against one.", "The values with spin–orbit coupling rest on a further run, with no atom moved. All the others leave it out.", "The hull is built from a list of measured and predicted phases of these elements, in the same method. Most of those were relaxed by a learned potential and then loosely by DFT, which in a few left the potential's cell as it was.", "In our tests the cohesive energies of 22 transition metals missed by 0.4 eV per atom on average, and a compound carries its elements' errors in proportion.", "Without spin–orbit coupling, which lowers free atoms of Tl, Pb, Bi and Po, the cohesive energy is too high.", "A label such as Rb1 counts that element's sites, in the structure's order.", "The formation energy is relative to bcc Rb, hcp Tl, hcp Y (ferromagnetic in r²SCAN, unlike the real metal; the moments lower that metal by about 40 meV per Y atom) and O₂ molecules.", "Our list of phases has no other structure of this formula, so none was compared.", "The gap in r²SCAN is typically 20 to 30% too narrow, by our tests."], "caution": "Some of these results are doubtful; see the notes after them.", "structure": {"cell": {"a": 6.954, "c": 19.529}, "sites": [["Rb", "3a", 0, 0, 0], ["Rb", "9e", 0.5, 0, 0], ["Tl", "3b", 0, 0, 0.5], ["Y", "9d", 0.5, 0, 0.5], ["O", "6c", 0, 0, 0.2247], ["O", "18h", 0.1634, 0.8366, 0.1062]], "relaxed_in": "r²SCAN", "before_relaxation": {"source": "a calculated one from the Alexandria database", "space_group": "R-3m", "cell": {"a": 7.039, "c": 19.709}, "sites": [["Rb", "3a", 0, 0, 0], ["Rb", "9e", 0.5, 0, 0], ["Tl", "3b", 0, 0, 0.5], ["Y", "9d", 0.5, 0, 0.5], ["O", "6c", 0, 0, 0.2247], ["O", "18h", 0.1628, 0.8372, 0.1059]]}}, "values": {"formation_energy_eV_per_atom": -2.48, "energy_above_hull_meV_per_atom": 18, "cohesive_energy_eV_per_atom": 4.99, "band_gap_eV": 2.06, "density_g_per_cm3": 5.73, "volume_Å3_per_atom": 17.04, "magnetic_order": "none", "formation_energy_with_spin_orbit_eV_per_atom": -2.474, "band_gap_with_spin_orbit_eV": 2.06, "dimensions_of_bonding": 3, "is_polar": false, "nearest_neighbours_Å": {"Y–O": 2.31, "Tl–O": 2.36, "Rb–O": 2.86}, "neighbours": {"Rb1": "6 O at 2.86 Å", "Rb2": "6 O (4 at 2.90 and 2 at 2.92 Å)", "Tl": "6 O at 2.36 Å [TlO₆ octahedron, angles 83 to 97°]", "Y": "6 O at 2.31 Å [YO₆ octahedron, angles 82 to 98°]", "O1": "3 Y at 2.31 Å and 3 Rb at 2.92 Å", "O2": "2 Y at 2.31 Å, 1 Tl at 2.36 Å and 3 Rb (1 at 2.86 and 2 at 2.90 Å)"}, "shortest_distances_of_other_pairs_Å": {"Rb–Rb": 3.48, "Tl–Y": 3.48, "Y–Y": 3.48, "Rb–Tl": 3.82, "Rb–Y": 3.82}, "lowest_mixture_of_other_formulas": [{"formula": "RbYO2", "space_group": "P6_3/mmc", "share_of_atoms": 0.75, "formation_energy_eV_per_atom": -2.957, "structure_is_by_analogy": true}, {"formula": "RbTlO2", "space_group": "R-3m", "share_of_atoms": 0.25, "formation_energy_eV_per_atom": -1.12, "structure_is_from": "the Materials Project"}], "energy_above_that_mixture_meV_per_atom": 18}, "notes_on_the_results": {"notes": ["Through its 6 O, Tl shares edges with 6 Y. Through its 6 O, Y shares edges with 2 Tl and 4 Y. That count leaves out Rb.", "No moments survive from a start with parallel spins.", "Whether the band gap is direct is left open, since the calculated cell is nearly 4 copies of a smaller one, whose bands it folds together."]}, "run_times": {"relaxation_and_ground_state": ["The learned potential PET-MAD, first guess at the structure, which DFT may not use (16 atoms): 16 s on 4 vCPUs (AMD EPYC).", "r²SCAN single point, 3 runs (16 atoms): from 5 s (25 k-points) to 9 s (50 k-points, spin-polarised) on 4 vCPUs (AMD EPYC), summing to 21 s.", "r²SCAN relaxation (16 atoms, 50 k-points, 5 steps): 11 s on 4 vCPUs (AMD EPYC).", "r²SCAN single point with band energies, 2 runs (16 atoms, 50 k-points): 6 s (bands at 8 k-points) and 10 s (bands at 33 k-points) on 4 vCPUs (AMD EPYC).", "r²SCAN+SOC single point with band energies (16 atoms, 25 k-points, bands at 10 k-points): 13 s on 16 vCPUs (Intel Xeon).", "Together these used 7.7 vCPU-minutes."]}}